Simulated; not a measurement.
{"formula": "K2B12F12", "space_group": "C2/c", "property": "Bader charges", "method": {"name": "r²SCAN, with Bader's analysis of the density", "program": "our DFT code", "known_error": "In our tests on over 100 crystals, our DFT code's and VASP's mean charges of an element differed by 0.01 e in the median, and by about 0.3 e at most, in perchlorates, where our DFT code's match a calculation with all the electrons."}, "notes": ["Sites are numbered by element in the order of the structure's list, and are given only where an element's atoms differ by 0.05 e or more.", "A Bader charge is not an oxidation state: in a salt it's usually smaller, and in an alloy it also counts how the atoms share the space.", "Our own script averages the atoms' charges, and gives any maximum of the density on a bond between two like atoms of a non-metal or metalloid to those atoms.", "The remaining notes are on the crystal's structure and ground state.", "The gap in r²SCAN is typically 20 to 30% too narrow, by our tests."], "structure": {"cell": {"a": 8.239, "b": 14.244, "c": 11.358, "beta": 93.24}, "sites": [["K", "4a", 0, 0, 0], ["K", "4e", 0, 0.3319, 0.25], ["B", "8f", 0.0329, 0.3298, 0.901], ["B", "8f", 0.0707, 0.2285, 0.8131], ["B", "8f", 0.0709, 0.4307, 0.8124], ["B", "8f", 0.1326, 0.2669, 0.672], ["B", "8f", 0.1332, 0.3921, 0.6713], ["B", "8f", 0.1969, 0.3298, 0.8031], ["F", "8f", 0.0615, 0.3312, 0.0213], ["F", "8f", 0.1217, 0.1429, 0.8595], ["F", "8f", 0.135, 0.487, 0.3604], ["F", "8f", 0.1411, 0.1654, 0.1565], ["F", "8f", 0.2393, 0.2119, 0.6127], ["F", "8f", 0.2454, 0.4436, 0.6128]], "relaxed_in": "r²SCAN", "starting_structure": "a calculated one from the Materials Project"}, "values": {"mean_charges_e": {"K": 0.94, "B": 0.69, "F": -0.85}, "charges_of_unlike_sites_e": {"B1": 0.76, "B2": 0.67, "B3": 0.66, "B4": 0.69, "B5": 0.7, "B6": 0.66}, "mean_basin_volumes_Å3": {"K": 20.8, "B": 5.7, "F": 17.1}}, "ground_state": {"method": "r²SCAN", "program": "our DFT code", "energy_above_hull_meV_per_atom": 105, "magnetic_order": "none"}, "notes_on_the_results": {"notes": ["The basins leave out 5% of the cell, where the density is under 0.001 electrons per bohr³."]}, "run_times": {"this_property": ["Our DFT code, r²SCAN single point with Bader charges (52 atoms, 60 k-points): 33 s on 16 vCPUs (AMD EPYC)."]}}